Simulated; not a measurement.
{"formula": "YPO4", "space_group": "I4_1/amd", "property": "lattice thermal conductivity", "of": {"temperature_K": 600}, "method": {"name": "the phonons' Boltzmann equation with three-phonon, four-phonon and isotope scattering, and wave-like tunnelling between branches, on forces from r²SCAN", "program": "The DFT code, phono3py 4.13 and FourPhonon 1.3, with our own scripts for the force constants", "known_error": "In our test of r²SCAN near 300 K on 44 crystals that are bonded in three dimensions, it lay typically 13% above single crystals' measured values and 50% above polycrystals', and one in ten was off by a factor of 2."}, "notes": ["The conductivity is a mean over directions, for the perfect lattice as it is at 0 K, whether or not that survives to this temperature.", "The force constants were fitted to the forces in 76 randomly displaced supercells, with Born charges found by perturbation theory with r²SCAN.", "The strongest bonds set the cubic forces' share, which says little of a loosely held atom.", "The carriers' medians are weighted by the heat that each mode carries, and that of the free path needn't be the product of the other two. These medians follow whichever modes still carry the heat, so more scattering can raise them.", "Branches are counted from the lowest at each wavevector.", "The phonons' mesh has 686 wavevectors, and a listed mode's share of the heat is that of all its equivalent wavevectors together. The modes nearest Γ also stand for the longer waves that the mesh misses, so their shares, and those of the lowest frequencies, depend on the mesh.", "Tunnelling between branches is in the conductivity, and is left out of the shares of the heat and of the medians.", "The grains' walls are taken to scatter every phonon. The values by axis within one grain have the bulk crystal's tunnelling.", "Wavevectors q are in the reciprocal axes of the conventional cell.", "The remaining notes are on the crystal's structure and ground state.", "The gap in r²SCAN is typically 20 to 30% too narrow, by our tests."], "caution": "The crystal's structure or ground state is in some doubt; see the notes after the results.", "values": {"conductivity_W_per_m_K": 8.3, "conductivity_by_axis_W_per_m_K": {"a": 7.1, "b": 7.1, "c": 11}, "isotopically_pure_conductivity_W_per_m_K": 8.3, "conductivity_in_100_nm_grains_W_per_m_K": 6.3, "conductivity_by_axis_within_one_100_nm_grain_W_per_m_K": {"a": 5.5, "b": 5.5, "c": 7.9}, "frequency_below_which_heat_is_carried_in_100_nm_grains_cm-1": {"50%": 108, "90%": 286}, "percent_of_heat_by_the_lowest_three_branches_in_100_nm_grains": 66, "lattice_thermal_diffusivity_mm2_per_s": 2.8, "isochoric_heat_capacity_MJ_per_m3_K": 3.0, "heat_carriers": {"median_free_path_nm": 20, "median_speed_km_per_s": 4.0, "median_lifetime_ps": 4.7, "percent_of_heat_capacity_that_carries_half_the_heat": 1.5}, "frequency_below_which_heat_is_carried_cm-1": {"50%": 93, "90%": 236}, "percent_of_heat_by_frequency_cm-1": {"0 to 50": 15, "50 to 100": 40, "100 to 150": 20, "150 to 200": 10, "200 to 250": 7, "250 to 300": 1, "300 to 350": 1, "350 to 400": 2, "over 400": 5}, "percent_of_heat_by_branch": {"1": 34, "2": 21, "3": 19, "4": 4, "5": 2, "6": 2, "7 to 36": 19}, "modes_that_carry_the_most_heat": [{"branch": 3, "at": "q = (1/7, 0, 1/7)", "equivalent_wavevectors": 8, "frequency_cm-1": 87, "speed_km_per_s": 8.3, "lifetime_ps": 8.1, "percent_of_heat": 3.9}, {"branch": 1, "at": "q = (1/7, 0, 1/7)", "equivalent_wavevectors": 8, "frequency_cm-1": 36, "speed_km_per_s": 3.9, "lifetime_ps": 30, "percent_of_heat": 3.2}, {"branch": 2, "at": "q = (1/7, 0, 0)", "equivalent_wavevectors": 4, "frequency_cm-1": 29, "speed_km_per_s": 4.2, "lifetime_ps": 46, "percent_of_heat": 3.0}, {"branch": 3, "at": "q = (0, 0, 1/7)", "equivalent_wavevectors": 2, "frequency_cm-1": 74, "speed_km_per_s": 9.2, "lifetime_ps": 14, "percent_of_heat": 2.6}, {"branch": 3, "at": "q = (1/7, 1/7, 1/7)", "equivalent_wavevectors": 8, "frequency_cm-1": 95, "speed_km_per_s": 7.9, "lifetime_ps": 6.8, "percent_of_heat": 2.6}, {"branch": 1, "at": "q = (1/7, 0, 0)", "equivalent_wavevectors": 4, "frequency_cm-1": 14, "speed_km_per_s": 2.0, "lifetime_ps": 170, "percent_of_heat": 2.6}, {"branch": 3, "at": "q = (1/7, 0, 0)", "equivalent_wavevectors": 4, "frequency_cm-1": 55, "speed_km_per_s": 7.7, "lifetime_ps": 9.5, "percent_of_heat": 2.1}, {"branch": 1, "at": "q = (2/7, 1/7, 0)", "equivalent_wavevectors": 8, "frequency_cm-1": 60, "speed_km_per_s": 6.6, "lifetime_ps": 7.6, "percent_of_heat": 1.7}], "heat_capacity_weighted_anharmonic_linewidth_percent_of_frequency": 1.9, "cubic_forces_at_classical_thermal_displacements_percent_of_harmonic": 18, "four_phonon_percent_of_heat_carrying_phonons_scattering": 11, "tunnelling_percent_of_conductivity": 6}, "structure": {"origin_choice": 2, "cell": {"a": 6.904, "c": 6.026}, "sites": [["Y", "4a", 0, 0.75, 0.125], ["P", "4b", 0, 0.25, 0.375], ["O", "16h", 0, 0.0754, 0.2157]], "relaxed_in": "r²SCAN", "starting_structure": "a measured one from the Crystallography Open Database"}, "ground_state": {"method": "r²SCAN", "program": "dft", "energy_above_hull_meV_per_atom": 0, "magnetic_order": "none"}, "notes_on_the_results": {"notes": ["The conductivity would be 21% higher without four-phonon scattering, and 2% higher in the relaxation-time approximation.", "Our own correction for the longest sound waves, which phono3py's mesh samples poorly, gives 11% of the conductivity.", "Tunnelling isn't calculated again for the mean values without four-phonon scattering, with one isotope of each element and in grains, but is held at 0.52 W/(m K).", "By the fitted force constants, the lowest optical mode at Γ is 118 cm⁻¹, moving the atoms mostly perpendicular to c, with 100% of its kinetic energy on O; and the lowest mode of the waves that double the cell, at the zone-boundary point q = (0, 0, 1), is 71 cm⁻¹, moving the atoms mostly perpendicular to c, with 59% of its kinetic energy on Y, 27% on O and 14% on P.", "A separate calculation of its harmonic spectrum, by frozen waves, found no imaginary mode at its own wavevectors.", "The remaining notes are on the crystal's structure and ground state.", "Learned potentials relaxed some other structures of this formula and put them higher, and DFT didn't calculate them, so one may still be lower."]}, "run_times": {"this_property": ["Drawing of randomly displaced supercells: 2 s on 4 vCPUs (AMD EPYC).", "r²SCAN single point, 42 runs: from 9 s (48 atoms, 4 k-points) to 26 s (60 atoms, 6 k-points) on 4 vCPUs (AMD EPYC), summing to 12 min.", "r²SCAN single point, 38 runs: from 9 s (60 atoms, 2×2×2 k-mesh) to 14 s (60 atoms, 9 k-points) on 16 vCPUs (AMD EPYC), summing to 6.8 min.", "r²SCAN DFPT permittivity and Born charges with their ground state (12 atoms, 4×4×4 k-mesh, further k-points of its own for the field's response): 10 s on 4 vCPUs (Intel Xeon).", "phono3py and FourPhonon, phonon Boltzmann transport with three-phonon scattering and randomly sampled four-phonon processes, after a fit of force constants to given forces (12 atoms, 686 three-phonon q-points): 2.8 min on 16 vCPUs (AMD EPYC).", "Together these used 3.3 vCPU-hours."]}}